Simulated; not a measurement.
{"material": "amorphous Si₅₃Al₂₆Ca₂₁ oxynitride with 33% N", "family": "silicate glasses and oxynitrides", "design": {"base": "Si", "second": "Al", "second_percent": 26, "third": "Ca", "third_percent": 21, "fourth": null, "fourth_percent": 0, "nitrogen": 33}, "nominal_atomic_percent": {"Al": 10.72, "Ca": 8.66, "N": 19.39, "O": 39.37, "Si": 21.86}, "method": "One cell of this glass, which learned potentials quenched from the melt and DFT then relaxed. One cell's values scatter about the glass's. Springs kept the hot anions from pairing. So fast a quench leaves more disorder than a real glass has, and the composition may really crystallise or unmix. VASP then calculated the cells in r²SCAN+rVV10 at one k-point, without spin. A cell counts as relaxed if no force is over 0.15 eV/Å. A learned potential proposes how the ions follow a strain or a field, and directions in which it slides are pinned. That can leave one cell's modulus a fifth too high. The moduli are Voigt's averages, an upper bound. Neighbours are counted within 1.32 times the cation's usual distance to its three nearest anions, and their means are over the cations. The mean bond length averages each kind of bond's median. The formation energy is from the elements' crystals and molecules, whose runs had their own cutoff and k-meshes, with no correction. The electrons' responses are plain r²SCAN's. The spectrum is of independent electrons on a finer mesh, with the empty bands raised by HSE06's shift. Tauc's line is fitted where α is 30,000 to 200,000 per cm, and no gap is given where it ends well below the cells' lowest transitions. The index is at 633 nm, from ε∞ in a finite field, with that spectrum's dispersion.", "check_against_measurements": {"summary": "Against measurements on dense films and bulk glasses of oxides and oxynitrides, this method's mean error, and its root-mean-square error in a change, were: density 1% low and 5% (45 cases); Young's modulus 18% low and 21% (29 cases); index 1% high and 3% (34 cases); dielectric constant κ 3% low and 37% (76 cases); Tauc gap 13% low and 23% (31 cases, and 1 with no value). Over amorphous materials of all sorts, they were 1% high and 2% for 50 bond lengths, and 1% high and 13% for 53 coordination numbers. No formation energy or thermal conductivity was compared.", "properties": {"density": {"bar": "met", "least_change_taken_as_resolved": "12%"}, "Young's modulus": {"bar": "missed, with an error in a change of 21% (23% among films), against a bar of 11% and 64% for predicting no change", "least_change_taken_as_resolved": "26%"}, "refractive index": {"bar": "missed, with an error in a change of 4.1% among films, against a bar of 3.5% and 19% for predicting no change", "least_change_taken_as_resolved": "7%"}, "dielectric constant κ": {"bar": "missed, with an error in a change of 37% (45% among films), against a bar of 15% and 90% for predicting no change", "least_change_taken_as_resolved": "57%"}, "Tauc gap": {"bar": "missed, with an error in a change of 23%, against a bar of 9% and 39% for predicting no change", "least_change_taken_as_resolved": "26%"}, "mean bond length": {"bar": "missed, with an error in a change of 2.7% among films, against a bar of 2% and 22% for predicting no change", "least_change_taken_as_resolved": "4%"}, "mean coordination number": {"bar": "missed, with an error in a change of 13% (15% among films), against a bar of 10% and 69% for predicting no change", "least_change_taken_as_resolved": "17%"}}}, "atoms_in_the_cell": {"Al": 11, "Ca": 8, "N": 19, "O": 38, "Si": 21}, "density_g_per_cm3": 2.816, "youngs_modulus_gpa": 108.57, "mean_coordination": 4.475, "mean_bond_length_angstrom": 1.931, "formation_energy_ev_per_atom": -2.48, "static_dielectric_constant": 7.745, "refractive_index": 1.736, "tauc_gap_ev": 5.873, "bulk_modulus_gpa": 71.171, "shear_modulus_gpa": 43.576, "electronic_dielectric_constant": 2.953, "hse06_gap_between_levels_at_gamma_ev": 4.885, "failures": [], "structure_from_the_learned_potential": {"cubic_cell_side_angstrom": 10.737, "positions_angstrom": {"Al": [[9.486, 4.629, 4.279], [3.721, 2.273, 0.496], [10.496, 5.944, 7.755], [4.982, 6.336, 8.703], [10.241, 8.634, 6.779], [4.672, 9.435, 8.263], [3.469, 9.761, 4.074], [1.871, 7.833, 8.988], [1.008, 8.842, 1.164], [1.902, 4.714, 5.977], [4.39, 3.196, 5.772]], "Ca": [[3.442, 6.698, 1.449], [5.208, 9.522, 1.589], [6.38, 1.702, 7.722], [1.341, 7.309, 4.39], [8.455, 9.634, 1.288], [0.761, 4.091, 10.131], [7.951, 4.107, 9.822], [6.208, 4.224, 2.712]], "N": [[6.653, 5.762, 7.822], [8.145, 5.643, 5.158], [9.597, 10.229, 6.266], [3.013, 0.543, 0.677], [2.244, 8.74, 10.548], [3.071, 10.437, 8.396], [7.739, 3.385, 6.817], [7.634, 8.516, 5.318], [2.789, 3.383, 4.824], [9.093, 7.227, 7.31], [2.793, 9.076, 5.727], [0.723, 10.354, 2.229], [3.116, 6.122, 5.473], [5.169, 7.474, 5.65], [5.555, 4.604, 5.385], [8.224, 6.987, 9.911], [0.43, 6.655, 9.302], [3.686, 7.648, 8.041], [5.576, 10.114, 6.674]], "O": [[8.684, 3.666, 3.076], [7.388, 0.454, 5.001], [10.05, 1.909, 7.191], [1.083, 7.378, 2.143], [1.561, 2.249, 2.322], [7.596, 1.785, 9.558], [5.462, 6.986, 10.284], [2.035, 4.065, 7.644], [5.189, 10.167, 3.961], [2.927, 0.732, 3.488], [10.282, 3.846, 5.619], [6.948, 8.024, 1.438], [4.765, 5.974, 3.168], [6.766, 0.169, 0.888], [7.308, 2.66, 1.266], [3.998, 2.905, 2.215], [10.567, 1.22, 4.489], [6.95, 5.301, 0.88], [5.269, 2.163, 10.495], [10.178, 8.574, 0.303], [2.759, 2.943, 9.898], [10.091, 7.858, 5.112], [4.373, 2.925, 7.548], [1.391, 0.543, 6.433], [5.213, 1.745, 5.331], [3.282, 8.706, 2.727], [4.78, 9.742, 10.014], [4.01, 5.007, 9.158], [1.721, 5.09, 1.226], [1.006, 8.889, 7.678], [9.96, 6.019, 0.91], [6.641, 8.326, 7.947], [9.384, 1.28, 2.079], [9.151, 9.957, 3.531], [0.059, 5.444, 3.416], [9.841, 4.36, 8.217], [0.76, 6.039, 6.368], [9.694, 3.371, 0.482]], "Si": [[9.908, 7.089, 10.398], [7.0, 4.827, 6.318], [8.889, 2.803, 1.724], [8.675, 7.164, 5.553], [3.573, 7.576, 6.306], [0.502, 5.858, 1.913], [9.408, 3.374, 6.922], [10.581, 0.85, 6.102], [10.237, 0.4, 3.133], [6.871, 6.816, 0.38], [4.718, 5.993, 4.78], [3.333, 3.69, 8.546], [2.021, 0.666, 2.036], [2.15, 10.016, 7.066], [6.259, 8.576, 6.295], [6.719, 1.574, 0.147], [7.68, 7.052, 8.295], [2.84, 2.578, 3.368], [8.461, 9.975, 5.038], [5.771, 0.273, 5.199], [3.154, 10.132, 10.116]]}}, "structure_relaxed_by_dft": {"cubic_cell_side_angstrom": 10.707, "positions_angstrom": {"Al": [[9.467, 4.603, 4.287], [3.709, 2.279, 0.493], [10.463, 5.928, 7.735], [4.962, 6.317, 8.693], [10.239, 8.598, 6.752], [4.712, 9.394, 8.253], [3.453, 9.746, 4.074], [1.881, 7.804, 8.966], [1.043, 8.798, 1.174], [1.856, 4.71, 5.938], [4.358, 3.207, 5.74]], "Ca": [[3.417, 6.63, 1.411], [5.198, 9.437, 1.61], [6.33, 1.704, 7.732], [1.349, 7.322, 4.343], [8.445, 9.656, 1.242], [0.744, 4.046, 10.071], [7.911, 4.093, 9.814], [6.218, 4.221, 2.741]], "N": [[6.623, 5.747, 7.797], [8.116, 5.617, 5.131], [9.585, 10.193, 6.239], [3.003, 0.551, 0.671], [2.273, 8.706, 10.522], [3.104, 10.408, 8.375], [7.701, 3.365, 6.791], [7.609, 8.494, 5.284], [2.749, 3.386, 4.815], [9.057, 7.207, 7.275], [2.781, 9.061, 5.717], [0.736, 10.303, 2.244], [3.095, 6.108, 5.437], [5.145, 7.462, 5.612], [5.534, 4.6, 5.346], [8.21, 6.972, 9.877], [0.433, 6.634, 9.281], [3.684, 7.621, 8.015], [5.572, 10.102, 6.643]], "O": [[8.677, 3.626, 3.088], [7.382, 0.473, 4.962], [10.02, 1.902, 7.202], [1.113, 7.306, 2.109], [1.536, 2.24, 2.317], [7.585, 1.733, 9.551], [5.468, 6.963, 10.27], [2.0, 4.078, 7.623], [5.174, 10.136, 3.95], [2.92, 0.745, 3.495], [10.276, 3.85, 5.642], [6.986, 8.009, 1.449], [4.753, 5.967, 3.128], [6.7, 0.186, 0.957], [7.278, 2.664, 1.268], [3.982, 2.905, 2.21], [10.524, 1.232, 4.476], [6.952, 5.281, 0.901], [5.251, 2.178, 10.437], [10.17, 8.546, 0.328], [2.734, 2.915, 9.856], [10.063, 7.84, 5.068], [4.356, 2.954, 7.518], [1.397, 0.566, 6.426], [5.186, 1.76, 5.301], [3.227, 8.689, 2.73], [4.805, 9.711, 10.002], [3.973, 5.004, 9.167], [1.703, 5.011, 1.208], [1.018, 8.876, 7.674], [9.913, 5.99, 0.919], [6.596, 8.312, 7.922], [9.364, 1.262, 2.046], [9.123, 9.922, 3.499], [0.076, 5.401, 3.421], [9.782, 4.359, 8.217], [0.755, 6.072, 6.353], [9.66, 3.358, 0.47]], "Si": [[9.891, 7.069, 10.378], [6.969, 4.812, 6.292], [8.865, 2.787, 1.72], [8.649, 7.14, 5.514], [3.552, 7.553, 6.284], [0.494, 5.797, 1.904], [9.368, 3.361, 6.927], [10.552, 0.855, 6.093], [10.218, 0.396, 3.118], [6.882, 6.799, 0.396], [4.696, 5.989, 4.744], [3.301, 3.691, 8.522], [2.019, 0.657, 2.034], [2.161, 10.006, 7.057], [6.232, 8.564, 6.249], [6.682, 1.565, 0.167], [7.649, 7.037, 8.266], [2.817, 2.579, 3.365], [8.446, 9.949, 5.01], [5.766, 0.296, 5.172], [3.171, 10.104, 10.09]]}}, "run_times": ["melt and quench on the learned potential PET-MAD-S 1.6 (with VASP's single points, to correct its pressure), 6 runs (97 to 102 atoms): 8,296 to 8,827 s each on 4 vCPUs (AMD EPYC).", "r²SCAN+rVV10 relaxation in VASP, 6 runs (97 to 102 atoms): 354 to 561 s each on 16 vCPUs (AMD EPYC).", "r²SCAN response to a field in VASP, 4 runs (97 to 102 atoms): 661 to 1,812 s each on 16 vCPUs (AMD EPYC, Intel Xeon).", "r²SCAN+rVV10 force constants in VASP, 4 runs (97 to 102 atoms): 520 to 648 s each on 16 vCPUs (AMD EPYC).", "r²SCAN+rVV10 elastic constants in VASP, 6 runs (97 to 102 atoms): 849 to 1,576 s each on 16 vCPUs (AMD EPYC, Intel Xeon).", "HSE06 levels in VASP, 4 runs (97 to 102 atoms): 102 to 182 s each on 16 vCPUs (AMD EPYC).", "r²SCAN optical spectrum in VASP, 4 runs (97 to 102 atoms): 515 to 873 s each on 16 vCPUs (AMD EPYC, Intel Xeon)."]}